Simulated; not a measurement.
{"formula": "C14H9Cl2NO", "space_group": "P2_1", "property": "orbital make-up of the electronic states", "method": {"name": "r²SCAN+rVV10, with Löwdin's projections of the states", "program": "our DFT code", "known_error": "In our tests on 61 crystals, our DFT code and VASP agreed within 0.05 eV on a centre and 1 point on a share nine times in ten, but another choice of orbitals often changes a share by 10 to 60% of itself, and typically moves a centre by 0.1 eV, or by 0.3 for an early metal's d and 0.7 for a metal's p."}, "notes": ["Our DFT code projects the states on free atoms' orbitals, made orthogonal by Löwdin's method, and our own script averages over energy, so counts and shares are approximate.", "A shell's centre is the mean energy of the middle 80% of its filled states, over all its element's atoms, and its marks are the means around their 10% and 90% points. Its count includes its share of the bonds, so a formally empty shell has one too.", "Energies are from the valence-band top, and states are counted down to −12 eV. A shell may have gaps between its marks, so its centre is a mean and needn't be a level. Weight in a distant band can pull a mark far out, and the centre too.", "The shares of the highest filled and the lowest empty state are means over any states that are degenerate with them. Those within 0.3 eV can differ, since a flatter band nearby can outweigh that state.", "The rest of the states lies in shells that aren't named, such as most elements' outer s, or in no orbital, as between the atoms.", "The remaining notes are on the crystal's structure and ground state.", "In a crystal of molecules, the gap in r²SCAN+rVV10 was typically 35 to 45% narrower than by G₀W₀ in our tests."], "caution": "Some of these results are doubtful; see the notes after them.", "values": {"filled_shells": {"C 2p": {"electrons_per_atom": 2.7, "centre_eV": -4.9, "lower_mark_eV": -9.3, "upper_mark_eV": -0.9}, "H 1s": {"electrons_per_atom": 0.7, "centre_eV": -5.7, "lower_mark_eV": -9.6, "upper_mark_eV": -3.3}, "O 2p": {"electrons_per_atom": 4.6, "centre_eV": -3.28, "lower_mark_eV": -6.5, "upper_mark_eV": -0.7}, "N 2p": {"electrons_per_atom": 3.4, "centre_eV": -5.94, "lower_mark_eV": -10.8, "upper_mark_eV": -0.4}, "Cl 3p": {"electrons_per_atom": 5.0, "centre_eV": -3.28, "lower_mark_eV": -6.5, "upper_mark_eV": -1.4}}, "shares_within_0.3_eV_of_the_valence_band_top_percent": {"C 2p": 64, "N 2p": 21, "O 2p": 11, "Cl 3p": 2, "H 1s": 1, "the rest": 2}, "shares_within_0.3_eV_of_the_conduction_band_bottom_percent": {"C 2p": 83, "H 1s": 4, "O 2p": 3, "Cl 3p": 2, "the rest": 7}, "shares_of_the_highest_filled_state_percent": {"C 2p": 64, "N 2p": 17, "O 2p": 11, "Cl 3p": 6, "H 1s": 1, "the rest": 2}, "shares_of_the_lowest_empty_state_percent": {"C 2p": 81, "H 1s": 5, "O 2p": 3, "Cl 3p": 2, "the rest": 8}}, "structure": {"cell": {"a": 7.018, "b": 7.932, "c": 10.768, "beta": 104.8}, "sites": [["C", "2a", 0.0119, 0, 0.4929], ["C", "2a", 0.0388, 0.4625, 0.3938], ["C", "2a", 0.1184, 0.4603, 0.6237], ["C", "2a", 0.1845, 0.9533, 0.9745], ["C", "2a", 0.1863, 0.1295, 0.9764], ["C", "2a", 0.2196, 0.3903, 0.3956], ["C", "2a", 0.301, 0.3858, 0.6292], ["C", "2a", 0.3154, 0.8673, 0.0712], ["C", "2a", 0.3166, 0.216, 0.0749], ["C", "2a", 0.35, 0.3547, 0.5131], ["C", "2a", 0.3464, 0.6833, 0.0972], ["C", "2a", 0.4475, 0.9568, 0.1682], ["C", "2a", 0.4507, 0.1311, 0.1731], ["C", "2a", 0.4861, 0.1762, 0.7818], ["H", "2a", 0.0672, 0.9909, 0.6961], ["H", "2a", 0.0829, 0.884, 0.8987], ["H", "2a", 0.0887, 0.2005, 0.9002], ["H", "2a", 0.1533, 0.0559, 0.4957], ["H", "2a", 0.2175, 0.6209, 0.116], ["H", "2a", 0.2629, 0.3635, 0.3082], ["H", "2a", 0.3179, 0.3524, 0.0747], ["H", "2a", 0.3864, 0.6138, 0.0199], ["H", "2a", 0.4472, 0.7003, 0.7516], ["O", "2a", 0.4102, 0.0524, 0.7235], ["N", "2a", 0.4338, 0.3422, 0.7464], ["Cl", "2a", 0.0512, 0.5024, 0.7647], ["Cl", "2a", 0.42, 0.7752, 0.4826]], "relaxed_in": "r²SCAN+rVV10", "starting_structure": "a measured one from the Crystallography Open Database"}, "ground_state": {"method": "r²SCAN+rVV10", "program": "our DFT code", "energy_above_hull_meV_per_atom": 269, "magnetic_order": "none"}, "notes_on_the_results": {"notes": ["What a shell has below the lowest energy that is counted, as in the 2s bands of N, O and F, is left out, so its count can be short. That limit may run through a band here, so the marks and centres of N 2p may depend on it."]}, "run_times": {"this_property": ["Our DFT code, r²SCAN+rVV10 single point with density of states (54 atoms, 48 k-points, 336-point k-mesh for the density of states): 4.1 min on 16 vCPUs (Intel Xeon)."]}}